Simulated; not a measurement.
{"formula": "Ni2SnP", "space_group": "Pnma", "property": "core-level shift in X-ray photoemission", "of": {"line": "Ni 2p", "reference": "NiAl, in space group 221"}, "method": {"name": "r²SCAN without spin–orbit coupling, with a core electron lifted to the Fermi level on one atom in a supercell of 64 atoms, and the valence electrons relaxed (ΔSCF). Our own script subtracts the reference crystal's result", "program": "VASP 6.6.1", "known_error": "In our tests on 43 lines of metals it missed the measured shifts by 0.3 eV on average, and Pd's and Pt's in intermetallics were about 0.6 too high."}, "notes": ["The sites of Ni are numbered as the structure lists them, and a value without a site is the mean over its atoms.", "A positive shift is a higher binding energy than the reference's. The initial-state part is from the level's depth in the ground state, and the screening part is positive where the hole is screened less well than in the reference. Satellites, vibrations and surfaces are left out.", "The level's depth is from the crystal's own cell, and the screening part from two runs of the supercell with the same settings, with the hole and without. There the hole's atom is a species of its own, and the others may have softer PAW files.", "The reference was calculated at its measured structure."], "values": {"binding_energy_from_the_fermi_level_eV": 852.96, "binding_energy_shift_eV": 0.16, "initial_state_part_eV": 0.23, "screening_part_eV": -0.06, "binding_energy_from_the_fermi_level_by_site_eV": {"Ni1": 852.82, "Ni2": 853.11}, "binding_energy_shift_by_site_eV": {"Ni1": 0.02, "Ni2": 0.31}, "initial_state_part_by_site_eV": {"Ni1": 0.11, "Ni2": 0.35}, "screening_part_by_site_eV": {"Ni1": -0.09, "Ni2": -0.03}, "counted_from": "the Fermi level", "reference_counted_from": "the Fermi level"}, "structure": {"cell": {"a": 12.931, "b": 3.555, "c": 5.046}, "sites": [["Ni", "4c", 0.0795, 0.25, 0.014], ["Ni", "4c", 0.1133, 0.25, 0.5004], ["Sn", "4c", 0.2941, 0.25, 0.2892], ["P", "4c", 0.4577, 0.25, 0.7862]], "relaxed_in": "r²SCAN", "starting_structure": "a calculated one from the Materials Project"}, "ground_state": {"method": "r²SCAN", "program": "our DFT code", "energy_above_hull_meV_per_atom": 0, "magnetic_order": "none"}, "run_times": {"this_property": ["VASP, r²SCAN ground state with its core levels, 2 runs: 33 s (2 atoms, 8,788 k-points) and 10 min (16 atoms, 384 k-points) on 16 vCPUs.", "VASP, r²SCAN ΔSCF core-level binding energy from a ground state and a core-hole run, 3 runs: from 3.7 min (32 atoms, 4×4×4 k-mesh) to 23 min (64 atoms, 32 k-points) on 16 vCPUs, summing to 50 min.", "Together these used 16 vCPU-hours.", "Its runs, timed or not, include those on its reference."]}}